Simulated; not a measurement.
{"formula": "Ba6IrSe2I3", "space_group": "C2/m", "property": "band gap", "method": {"name": "HSE06, without phonons or spin–orbit coupling", "program": "dft", "known_error": "In our tests HSE06 left no gap in two magnets that are measured to have one of about 1 eV or more."}, "notes": ["The calculation keeps the crystal's symmetry, so it could miss a gap that needs orbitals or charges to order, or atoms to pair.", "Spin–orbit coupling, which is left out, can open a gap in a partly filled 4d or 5d shell.", "An atomic sphere holds only a third to three quarters of a 4d or 5d ion's spin.", "The remaining notes are on the crystal's structure and ground state.", "r²SCAN+rVV10 can give a metal moments that are too large, or that the real one lacks, and can choose the wrong order."], "caution": "The crystal's structure or ground state is in some doubt; see the notes after the results.", "structure": {"cell": {"a": 8.209, "b": 14.095, "c": 8.662, "beta": 108.78}, "sites": [["Ba", "4i", 0.2521, 0, 0.79], ["Ba", "8j", 0.2217, 0.1534, 0.2015], ["Ir", "2a", 0, 0, 0], ["Se", "4g", 0, 0.3316, 0], ["I", "2d", 0, 0.5, 0.5], ["I", "4h", 0, 0.1747, 0.5]], "relaxed_in": "r²SCAN+rVV10", "starting_structure": "a calculated one from the Alexandria database"}, "values": {"sizes_of_the_largest_moments_within_atomic_spheres_μB": {"Ir": 0.15}}, "ground_state": {"method": "r²SCAN+rVV10", "program": "dft", "energy_above_hull_meV_per_atom": 1, "band_gap_eV": 0.0, "band_gap_with_spin_orbit_eV": 0.0, "magnetic_order": "ferromagnetic", "kind_of_order_is_decided_in_this_method": false}, "notes_on_the_results": {"notes": ["The bands touch, cross or nearly do, so any gap is under 0.05 eV.", "The band edges aren't followed once the gap has closed, so how far the bands overlap or have crossed is unknown.", "It isn't counted as a half-metal in HSE06: the minority spin has a gap of 2.66 eV, but the Fermi level lies at or beyond its upper edge.", "The remaining notes are on the crystal's structure and ground state.", "The magnetic order is undecided, since a rougher run with opposed spins, which are slight within the atomic spheres, ended near or below parallel spins and wasn't followed up.", "Spin–orbit coupling takes the ground state's density of states at the Fermi level from 0.42 to 0.27 per eV per atom."]}, "run_times": {"this_property": ["HSE06 single point with band energies (12 atoms, 36 k-points, bands at 8 k-points, spin-polarised): 1.8 min on 32 vCPUs (Intel Xeon).", "PBEsol+U single point (12 atoms, 6 k-points, spin-polarised): 21 s on 4 vCPUs (Intel Xeon).", "HSE06 single point (12 atoms, 36 k-points, spin-polarised): 75 s on 32 vCPUs (Intel Xeon).", "Together these used 1.7 vCPU-hours."]}}